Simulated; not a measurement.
{"formula": "Ni5PdTe8", "space_group": "F-43m", "property": "magnetic ground state among collinear orders", "method": {"name": "r²SCAN", "program": "dft", "known_error": "On metals of V to Ni other than oxides and halides in our tests, it told rightly whether a magnet has a net moment or is an antiferromagnet in 82 of 96, made strong magnets' net moments 14% too large on average, and gave moments to 13 of 22 that have no magnetic order. Its competing phases and elements may have used any of our builds. Put on one zero, their energies agreed within 0.13 meV per atom in nine of ten, but about one magnetic run in fifty ended in another state."}, "notes": ["The moments are spins alone, and a site's is that within a sphere whose radius is about 0.4 of its atom's shortest bond.", "A label such as Ni2 counts that element's sites, in the structure's order.", "The polarisation is averaged over about 0.1 eV.", "Moments that are too large can reverse the polarisation's sign, as they do in iron.", "The values leave out spin–orbit coupling.", "In our tests r²SCAN made most magnetic metals' net moments too large, a few by over half. A weak moment can be several times too large, and even a large one may not be real."], "caution": "Some of these results are doubtful; see the notes after them.", "values": {"magnetic_order": "ferromagnetic", "kind_of_order_is_decided_in_this_method": false, "net_moment_μB_per_formula_unit": 0.89, "magnetisation_T": 0.033, "site_moments_μB": {"Ni2": 0.22}, "spin_polarisation_at_fermi_level_percent": 7, "list_of_orders": [{"order": "parallel spins", "energy_meV_per_magnetic_atom": 0}, {"order": "no moments", "energy_meV_per_magnetic_atom": 6.1}]}, "structure": {"cell": {"a": 10.774}, "sites": [["Ni", "4a", 0, 0, 0], ["Ni", "16e", 0.6254, 0.6254, 0.6254], ["Pd", "4c", 0.25, 0.25, 0.25], ["Te", "16e", 0.3881, 0.3881, 0.3881], ["Te", "16e", 0.8668, 0.8668, 0.8668]], "relaxed_in": "r²SCAN", "starting_structure": "a calculated one from the Alexandria database"}, "ground_state": {"method": "r²SCAN", "program": "dft", "energy_above_hull_meV_per_atom": 4}, "notes_on_the_results": {"notes": ["By their coarse meshes of k-points, the list's energies can be several meV off.", "The magnetic order is undecided, since the lowest states are too close to rank with confidence. One of them has no moments, and the values are for another. DFT often gives a metal weak moments that the real one lacks, so this one's may not be real.", "This is the lowest state found from six collinear starts. The list's distances and energies, per magnetic atom, are from rougher runs with fewer k-points, on the structure relaxed from parallel spins. With the full k-points, and relaxed only where that promised a gain, the best other state lies 3.5 meV per magnetic atom higher. The atoms that count as magnetic here are 4/5 of the Ni.", "Its states at the Fermi level have no value with spin–orbit coupling, since the ground state and the further runs with it and without it don't all have the same net moment, which may or may not be the coupling's doing."]}}